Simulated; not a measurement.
{"formula": "Ti4Co3Zn", "space_group": "Pmmm", "property": "magnetic ground state among collinear orders", "method": {"name": "r²SCAN", "program": "dft", "known_error": "On metals of V to Ni other than oxides and halides in our tests, it told rightly whether a magnet has a net moment or is an antiferromagnet in 82 of 96, made strong magnets' net moments 14% too large on average, and gave moments to 13 of 22 that have no magnetic order. Its competing phases and elements may have used any of our builds. Put on one zero, their energies agreed within 0.13 meV per atom in nine of ten, but about one magnetic run in fifty ended in another state."}, "notes": ["The moments are spins alone, and a site's is that within a sphere whose radius is about 0.4 of its atom's shortest bond.", "A label such as Ti1 counts that element's sites, in the structure's order.", "The polarisation is averaged over about 0.1 eV.", "Moments that are too large can reverse the polarisation's sign, as they do in iron.", "r²SCAN puts the magnetic metals Cr, Fe and Co too low in energy beside many of their compounds, so one that has been made can seem unstable, most of all where that element is among its competing phases.", "In our tests r²SCAN made most magnetic metals' net moments too large, a few by over half. A weak moment can be several times too large, and even a large one may not be real."], "caution": "Some of these results are doubtful; see the notes after them.", "values": {"magnetic_order": "ferromagnetic", "kind_of_order_is_decided_in_this_method": false, "net_moment_μB_per_formula_unit": 2.68, "magnetisation_T": 0.28, "site_moments_μB": {"Ti1": -0.27, "Ti2": -0.17, "Ti3": -0.25, "Co1": 1.43, "Co2": 1.49}, "spin_polarisation_at_fermi_level_percent": 71, "list_of_orders": [{"order": "spins opposed in none of the Co1–Co1 pairs at 3.02 Å, none of the Co1–Co2 pairs at 3.03 Å, all of the Co2–Co2 pairs at 4.24 Å and none at 4.29 Å", "energy_meV_per_magnetic_atom": -0.2}, {"order": "parallel spins", "energy_meV_per_magnetic_atom": 0}, {"order": "spins opposed in none of the Co1–Co1 pairs at 3.02 Å, half of the Co1–Co2 pairs at 3.03 Å, all of the Co2–Co2 pairs at 4.24 Å and 1/3 at 4.29 Å", "energy_meV_per_magnetic_atom": 54}, {"order": "spins opposed in all of the Co1–Co1 pairs at 3.02 Å, none of the Co1–Co2 pairs at 3.03 Å, all of the Co2–Co2 pairs at 4.24 Å and none at 4.29 Å", "energy_meV_per_magnetic_atom": 68}]}, "structure": {"cell": {"a": 3.024, "b": 4.293, "c": 8.527}, "sites": [["Ti", "1a", 0, 0, 0], ["Ti", "1c", 0, 0, 0.5], ["Ti", "2r", 0, 0.5, 0.2413], ["Co", "1f", 0.5, 0.5, 0], ["Co", "2s", 0.5, 0, 0.2512], ["Zn", "1h", 0.5, 0.5, 0.5]], "relaxed_in": "r²SCAN", "starting_structure": "a calculated one from the Alexandria database"}, "ground_state": {"method": "r²SCAN", "program": "dft", "energy_above_hull_meV_per_atom": 37}, "notes_on_the_results": {"notes": ["By their coarse meshes of k-points, the list's energies can be several meV off.", "The magnetic order is undecided, since the lowest states are too close to rank with confidence. One of them has opposed spins and no net moment, and the values are for another. The opposed moments on Ti are too small to count in the order's name, and over 0.5 μB they would make it ferrimagnetic.", "This is the lowest state found from 18 collinear starts. The list's distances and energies, per Co, are from rougher runs with fewer k-points, on the structure relaxed from parallel spins. With the two compared states relaxed and with the full k-points, the best other state lies 0.3 meV per Co higher. The list leaves out further states, from +60 up."]}}